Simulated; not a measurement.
{"formula": "Ba2Pd7Al12", "space_group": "P-6", "property": "plasma frequency and Fermi velocity", "method": {"name": "r²SCAN", "program": "The DFT code and BoltzTraP2 26.3.1", "known_error": "In our tests on 28 metals, its plasma frequencies missed the measured ones by 13% in the median and were mostly too high, most of all in the magnets Fe and FeSn, at 1.7 and 2.6 times the measured."}, "notes": ["BoltzTraP2 interpolated the bands from 180 irreducible k-points. The sums over the Fermi surface are at 300 K, without spin–orbit coupling. The plasma frequency is Drude's, unscreened. All electrons are taken to have one mean free path λ, which isn't calculated. Correlations that make electrons heavier are left out."], "structure": {"cell": {"a": 10.098, "c": 4.253}, "sites": [["Ba", "1a", 0, 0, 0], ["Ba", "1d", "1/3", "2/3", 0.5], ["Pd", "1e", "2/3", "1/3", 0], ["Pd", "3j", 0.0097, 0.4497, 0], ["Pd", "3k", 0.2578, 0.2522, 0.5], ["Al", "3j", 0.1488, 0.7658, 0], ["Al", "3j", 0.3824, 0.2134, 0], ["Al", "3k", 0.0118, 0.2823, 0.5], ["Al", "3k", 0.5513, 0.4152, 0.5]], "relaxed_in": "r²SCAN", "starting_structure": "a calculated one from the Alexandria database"}, "values": {"plasma_frequency_eV": 3.12, "rms_fermi_velocity_1e5_m_per_s": 3.8, "resistivity_times_mean_free_path_1e-16_ohm_m2": 22.1, "lowest_plasma_frequency_eV": 1.96, "highest_plasma_frequency_eV": 4.63, "resistivity_times_mean_free_path_along_best_axis_1e-16_ohm_m2": 11.4, "resistivity_times_mean_free_path_along_worst_axis_1e-16_ohm_m2": 41.8}, "ground_state": {"method": "r²SCAN", "program": "dft", "energy_above_hull_meV_per_atom": 48, "magnetic_order": "none"}, "notes_on_the_results": {"notes": ["The plasma frequency is 1.96 eV in the ab plane and 4.63 along c, with a root mean square of 3.12. On their own k-mesh, these sums have 0.46 states per eV and atom at the Fermi level.", "The resistivity times λ is 41.8 × 10⁻¹⁶ Ω m² in the ab plane and 11.4 along c, with a harmonic mean of 22.1."]}, "run_times": {"this_property": ["r²SCAN single point with band energies, 5 runs (21 atoms, 144 k-points): from 10 s (bands at 30 k-points) to 52 s (bands at 320 k-points) on 16 vCPUs (AMD EPYC), summing to 2.6 min.", "BoltzTraP2, band interpolation and Boltzmann transport, 3 runs (21 atoms): from 3 s (11 bands, 30 irreducible k-points) to 3 s (12 bands, 180 irreducible k-points) on 4 vCPUs (AMD EPYC), summing to 9 s.", "Together these used 42 vCPU-minutes."]}}